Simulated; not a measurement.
{"formula": "MnNi3Zn4", "space_group": "Immm", "property": "Bader charges", "method": {"name": "r²SCAN, with Bader's analysis of the density", "program": "our DFT code", "known_error": "In our tests on over 100 crystals, our DFT code's and VASP's mean charges of an element differed by 0.01 e in the median, and by about 0.3 e at most, in perchlorates, where our DFT code's match a calculation with all the electrons."}, "notes": ["Sites are numbered by element in the order of the structure's list, and are given only where an element's atoms differ by 0.05 e or more.", "A Bader charge is not an oxidation state: in a salt it's usually smaller, and in an alloy it also counts how the atoms share the space.", "Our own script averages the atoms' charges, and gives any maximum of the density on a bond between two like atoms of a non-metal or metalloid to those atoms.", "Electrons between the atoms, as in an electride, count as an atom's unless the density has a maximum there.", "The remaining notes are on the crystal's structure and ground state.", "r²SCAN can give a metal moments that are too large, or that the real one lacks, and can choose the wrong order."], "structure": {"cell": {"a": 3.361, "b": 3.774, "c": 15.436}, "sites": [["Mn", "2a", 0, 0, 0], ["Ni", "2c", 0.5, 0.5, 0], ["Ni", "4j", 0.5, 0, 0.1248], ["Zn", "4i", 0, 0, 0.2494], ["Zn", "4j", 0.5, 0, 0.3796]], "relaxed_in": "r²SCAN", "starting_structure": "a calculated one from the Alexandria database"}, "values": {"mean_charges_e": {"Mn": 0.64, "Ni": -0.37, "Zn": 0.11}, "charges_of_unlike_sites_e": {"Zn1": 0.09, "Zn2": 0.14}, "mean_basin_volumes_Å3": {"Mn": 10.9, "Ni": 12.8, "Zn": 12.1}}, "ground_state": {"method": "r²SCAN", "program": "our DFT code", "energy_above_hull_meV_per_atom": 39, "magnetic_order": "ferromagnetic"}, "run_times": {"this_property": ["Our DFT code, r²SCAN single point with Bader charges (8 atoms, 1,024 k-points, spin-polarised): 45 s on 16 vCPUs (AMD EPYC)."]}}